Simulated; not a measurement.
{"molecule": "BMe(NMe2)2", "what": "How bis(dimethylamino)(methyl)borane ionises, takes up an electron and breaks into ions, in the gas", "formula": "C5H15BN2", "ligands": {"Me": "methyl", "NMe2": "dimethylamido"}, "about": "Each species is calculated as one molecule in vacuum, in its lowest form found. Molecules are chosen to fill series, and some have never been made.", "series": ["The ions of MMe(NMe2)2, in the gas", "The ions of B(NMe2)2X, in the gas", "The ions of BMeX2, in the gas", "The ions of BMe₃₋ₙ(NMe2)ₙ, in the gas", "The ions of BMe(NMe2)ₙ, in the gas", "Ions by the loss of Me from MMe(NMe2)2, in the gas", "Ions by the loss of X from B(NMe2)2X, in the gas", "Ions by the loss of Me from BMeX2, in the gas", "Ions by the loss of Me from BMe₃₋ₙ(NMe2)ₙ, in the gas", "Ions by the loss of Me from BMe(NMe2)ₙ, in the gas", "Ions by the loss of NMe2 from MMe(NMe2)2, in the gas", "Ions by the loss of NMe2 from B(NMe2)2X, in the gas", "Ions by the loss of X from BMeX2, in the gas", "Ions by the loss of NMe2 from BMe₃₋ₙ(NMe2)ₙ, in the gas"], "method": {"program": "PySCF 2.15.1, with density fitting. Our own code converges most of its orbitals, by direct minimisation, moves the atoms, and does some of its sums in a faster order.", "structures": "Relaxed in ωB97X-D3(BJ) and def2-TZVP (def2-SVP on C and H past 12 atoms), with core potentials beyond Kr, and with diffuse s and p functions for an anion. Differences of its forces gave the harmonic vibrations. Hirshfeld's charges and spins rest on spherical, spin-restricted Hartree–Fock atoms in their ground configurations, with fractional fillings.", "search": "A neutral's shapes, conformers and spins were searched with the learned potential OrbMol-v2, and then with DFT. Each ion was relaxed in its likely spins, first in def2-SVP, from the neutral's structure, from forms that the potential proposed and, with up to 8 atoms, from stretched and bent ones. NMe2⁺ also started with a hydrogen moved on to the radical's N, O or S. An ion is given in the lowest form that any start reached, even if its bonds changed. Other isomers weren't searched for, and may lie lower.", "energies": "Differences of single points on those structures, with all electrons and scalar relativity (X2C), in x2c-TZVPPall with diffuse s, p and d functions (on H, x2c-TZVPall with a diffuse s). Each electronic state is the lowest found in ωB97X-D3(BJ), and the other methods start from it. Open shells are unrestricted, and so is a singlet where that was found to lower it. The main method is ωB97M-V, whose VV10 term is added after convergence, and B2GP-PLYP is a double hybrid. Each species has the spin that is lowest in ωB97M-V, unless all three other functionals put another lower. PBE0, and r²SCAN more so, tend to spread a hole or an extra electron too widely, which makes such ions too stable. An anion counts only if it holds its electron, in ωB97M-V and at its own structure, since the energy of one that doesn't depends on the basis.", "CCSD(T)": "On BHandHLYP's determinant of the same state, in x2c-QZVPPall with diffuse s to f functions (on H, x2c-TZVPPall with diffuse s and p). The empty orbitals are cut to the natural ones with fillings over about 10⁻⁴, and MP2 adds the rest. The valence is correlated, with the outer core of groups 1 to 12 and the filled d shell of groups 13 and 14. It isn't extrapolated to a complete basis.", "shared_terms": "Every method's value includes the same spin–orbit shift, from two-component X2C with Boettger's screening, in a split-valence basis, with 30% exact and 70% non-collinear Slater exchange, whose spin part is scaled where a transition metal's spin would otherwise change. In tests that scaling itself lowered a state by up to 0.14 eV (2% of an ionisation energy), and which states had it isn't recorded. The shift can also miss much of a degenerate level's lowering, which matters most in small radicals of heavy metals. Adiabatic values and thresholds are for 0 K, with the same unscaled zero-point energies. Vertical ones have none. An affinity is positive where the anion lies below the neutral.", "neutrals_whose_search_was_refined_in_PBE0-D3(BJ)_in_dft": ["BMe(NMe2)2", "B(NMe2)2", "CH3", "BMe(NMe2)", "NMe2"]}, "checks_against_measurements": ["On 58 measured vertical ionisation energies of main-group molecules (all closed-shell, and mostly halides, hydrides and organics), ωB97M-V is off by a mean of 0.14 eV (1.3%), which passes the limit of 3% that was set beforehand, as do its trends. Its mean signed error is -0.7%, and its largest is 0.64 eV. Its differences between related molecules are 8% off, and 123 of the 123 that are clearly not zero have the right sign. The other methods' mean errors are PBE0-D3(BJ) 2.6% on 58, r²SCAN-D4 3.9% on 58, B2GP-PLYP-D3(BJ) 1.5% on 58, CCSD(T) 0.8% on 57.", "On 34 measured adiabatic ionisation energies of main-group molecules (mostly small hydrides, halides and alkyls, and none of Ga, In, Sn or Zn), ωB97M-V is off by a mean of 0.16 eV (1.6%), which passes the limit of 3% that was set beforehand, as do its trends. It had no case like this one, so this counts as unchecked.", "On 16 measured thresholds of dissociative ionisation (of halomethanes, three hydrides and three carbonyls), ωB97M-V is off by a mean of 0.25 eV (2.1%), which passes the limit of 3% that was set beforehand, as do its trends. It had no case like this one, so this counts as unchecked.", "Vertical affinities and the other thresholds have no check of their own."], "check_of_the_search": "120 of these molecules, of up to 25 atoms, were drawn at random and calculated again from other starts, with twice the search. Of 63 main-group ones, 59 kept their ionisation energies and adiabatic affinity within 0.05 eV (about 0.5% of an ionisation energy), and in 1 a value changed by over 0.2 eV or only one search found the ion. Of 57 with a transition metal, 54 kept their ionisation energies and adiabatic affinity within 0.05 eV (about 0.5% of an ionisation energy), and in none a value changed by over 0.2 eV or only one search found the ion.", "check_in_a_second_code": "Psi4 1.11 repeated ωB97M-V's single points for 56 small molecules drawn at random, from its own first guess and with no search for the electronic state. Of 99 adiabatic ionisation energies and affinities, 88 agree within 0.02 eV (about 0.2% of an ionisation energy, or 1% of an affinity), and 9 differ by over 0.1 eV. In 8 of those Psi4's total energies are the higher, as they would be if it stopped in a higher state. The median difference is 0.3 meV. ", "ionisation": {"vertical_ionisation_energy": {"eV": {"ωB97M-V": 7.72, "PBE0-D3(BJ)": 7.43, "r²SCAN-D4": 7.24, "B2GP-PLYP-D3(BJ)": 7.64, "CCSD(T)": 7.75}, "agreement": "They agree on its sign, and span 0.51 eV (7% of ωB97M-V's).", "of_which_eV": {"spin–orbit": 0.0}}, "adiabatic_ionisation_energy": {"eV": {"ωB97M-V": 7.53, "PBE0-D3(BJ)": 7.36, "r²SCAN-D4": 7.23, "B2GP-PLYP-D3(BJ)": 7.48, "CCSD(T)": 7.59}, "agreement": "They agree on its sign, and span 0.36 eV (5% of ωB97M-V's).", "of_which_eV": {"zero-point": -0.04, "spin–orbit": 0.0}}, "the_ion's_relaxation_from_the_neutral's_structure_in_ωB97M-V_eV": -0.14, "the_orbital_that_is_emptied_in_ωB97M-V": {"percent_on": {"N 2p": 76, "H 1s": 17, "C 2p": 5}, "rms_radius_Å": 2.0, "without_that_electron_it_is_a": "doublet"}}, "attachment": {"notes": ["At the neutral's structure, BMe(NMe2)2⁻ isn't bound in these calculations, so no vertical affinity is given.", "No form of BMe(NMe2)2⁻ was found that holds its electron and lies less than 1 eV above BMe(NMe2)2, in ωB97X-D3(BJ) and without zero-point energy."]}, "breaking": {"a_threshold_is": "The least energy that an electron has to bring, for two parts at rest in their lowest forms. An ion can appear later than that, since no barrier or rate of breaking is calculated, and attachment happens only at the molecule's resonances, which aren't calculated either. A negative threshold means that the step gives out energy. To break a bond into neutrals or an ion pair, an electron usually has to excite the molecule first, which can take several eV more than the energy given. Only the breaks that are listed were calculated, and another, such as one within a ligand or the loss of H2 or HX, may need less.", "breaks": [{"parts": [{"species": "B(NMe2)2", "name": "bis(dimethylamido)boron", "spins": {"B(NMe2)2": "doublet", "B(NMe2)2⁺": "singlet", "B(NMe2)2⁻": "singlet"}, "in_ωB97M-V_eV": {"adiabatic ionisation energy": 4.81, "adiabatic electron affinity": -0.01}}, {"species": "CH3", "name": "methyl radical", "spins": {"CH3": "doublet", "CH3⁺": "singlet", "CH3⁻": "singlet"}, "in_ωB97M-V_eV": {"adiabatic ionisation energy": 9.74, "adiabatic electron affinity": 0.05}}], "thresholds": [{"bond dissociation energy at 0 K": "BMe(NMe2)2 → B(NMe2)2 + CH3", "eV": {"ωB97M-V": 4.37, "PBE0-D3(BJ)": 4.13, "r²SCAN-D4": 3.91, "B2GP-PLYP-D3(BJ)": 4.17, "CCSD(T)": 4.27}, "agreement": "They agree on its sign, and span 0.46 eV (11% of ωB97M-V's).", "of_which_eV": {"zero-point": -0.26, "spin–orbit": 0.0}}, {"dissociative ionisation": "e⁻ + BMe(NMe2)2 → B(NMe2)2⁺ + CH3 + 2 e⁻", "eV": {"ωB97M-V": 9.18, "PBE0-D3(BJ)": 9.15, "r²SCAN-D4": 9.0, "B2GP-PLYP-D3(BJ)": 9.02, "CCSD(T)": 9.2}, "agreement": "They agree on its sign, and span 0.20 eV (2% of ωB97M-V's).", "of_which_eV": {"zero-point": -0.2, "spin–orbit": 0.0}, "dissociation_energy_of_BMe(NMe2)2⁺_into_these_in_ωB97M-V_eV": 1.65}, {"dissociative ionisation": "e⁻ + BMe(NMe2)2 → B(NMe2)2 + CH3⁺ + 2 e⁻", "eV": {"ωB97M-V": 14.11, "PBE0-D3(BJ)": 14.12, "r²SCAN-D4": 14.06, "B2GP-PLYP-D3(BJ)": 13.95, "CCSD(T)": 14.07}, "agreement": "They agree on its sign, and span 0.17 eV (1% of ωB97M-V's).", "of_which_eV": {"zero-point": -0.21, "spin–orbit": 0.0}, "dissociation_energy_of_BMe(NMe2)2⁺_into_these_in_ωB97M-V_eV": 6.57}, {"dissociative attachment": "e⁻ + BMe(NMe2)2 → B(NMe2)2⁻ + CH3", "eV": {"ωB97M-V": 4.38, "PBE0-D3(BJ)": 4.36, "r²SCAN-D4": 4.14, "B2GP-PLYP-D3(BJ)": 4.34, "CCSD(T)": 4.26}, "agreement": "They agree on its sign, and span 0.24 eV (5% of ωB97M-V's).", "of_which_eV": {"zero-point": -0.34, "spin–orbit": 0.0}}, {"dissociative attachment": "e⁻ + BMe(NMe2)2 → B(NMe2)2 + CH3⁻", "eV": {"ωB97M-V": 4.32, "PBE0-D3(BJ)": 4.2, "r²SCAN-D4": 4.04, "B2GP-PLYP-D3(BJ)": 4.22, "CCSD(T)": 4.21}, "agreement": "They agree on its sign, and span 0.28 eV (6% of ωB97M-V's).", "of_which_eV": {"zero-point": -0.29, "spin–orbit": 0.0}}, {"ion pair": "e⁻ + BMe(NMe2)2 → B(NMe2)2⁺ + CH3⁻ + e⁻", "eV": {"ωB97M-V": 9.13, "PBE0-D3(BJ)": 9.22, "r²SCAN-D4": 9.13, "B2GP-PLYP-D3(BJ)": 9.07, "CCSD(T)": 9.14}, "agreement": "They agree on its sign, and span 0.15 eV (2% of ωB97M-V's).", "of_which_eV": {"zero-point": -0.23, "spin–orbit": 0.0}}]}, {"parts": [{"species": "BMe(NMe2)", "name": "(dimethylamido)(methyl)boron", "spins": {"BMe(NMe2)": "doublet", "BMe(NMe2)⁺": "singlet", "BMe(NMe2)⁻": "singlet"}, "in_ωB97M-V_eV": {"adiabatic ionisation energy": 5.53, "adiabatic electron affinity": -0.07}}, {"species": "NMe2", "name": "dimethylaminyl radical", "spins": {"NMe2": "doublet", "NMe2⁺": "singlet", "NMe2⁻": "singlet"}, "in_ωB97M-V_eV": {"adiabatic ionisation energy, to NMe2⁺ (rearranged)": 5.76, "adiabatic electron affinity": 0.47}, "notes": ["NMe2⁺ has 1 stretched or broken C–H bond (1.97 Å) and 1 new N–H contact at a bonding distance (1.02 Å).", "In the search's def2-SVP, the lowest form with the neutral's bonds is a triplet 3.2 eV higher, which may not be a minimum."]}], "thresholds": [{"bond dissociation energy at 0 K": "BMe(NMe2)2 → BMe(NMe2) + NMe2", "eV": {"ωB97M-V": 4.71, "PBE0-D3(BJ)": 4.45, "r²SCAN-D4": 4.24, "B2GP-PLYP-D3(BJ)": 4.59, "CCSD(T)": 4.68}, "agreement": "They agree on its sign, and span 0.47 eV (10% of ωB97M-V's).", "of_which_eV": {"zero-point": -0.23, "spin–orbit": 0.0}}, {"dissociative ionisation": "e⁻ + BMe(NMe2)2 → BMe(NMe2)⁺ + NMe2 + 2 e⁻", "eV": {"ωB97M-V": 10.24, "PBE0-D3(BJ)": 10.19, "r²SCAN-D4": 10.04, "B2GP-PLYP-D3(BJ)": 10.2, "CCSD(T)": 10.38}, "agreement": "They agree on its sign, and span 0.34 eV (3% of ωB97M-V's).", "of_which_eV": {"zero-point": -0.21, "spin–orbit": 0.0}, "dissociation_energy_of_BMe(NMe2)2⁺_into_these_in_ωB97M-V_eV": 2.7}, {"dissociative ionisation": "e⁻ + BMe(NMe2)2 → BMe(NMe2) + NMe2⁺ (rearranged) + 2 e⁻", "eV": {"ωB97M-V": 10.47, "PBE0-D3(BJ)": 10.33, "r²SCAN-D4": 10.23, "B2GP-PLYP-D3(BJ)": 10.33, "CCSD(T)": 10.42}, "agreement": "They agree on its sign, and span 0.24 eV (2% of ωB97M-V's).", "of_which_eV": {"zero-point": -0.08, "spin–orbit": 0.0}, "dissociation_energy_of_BMe(NMe2)2⁺_into_these_in_ωB97M-V_eV": 2.93}, {"dissociative attachment": "e⁻ + BMe(NMe2)2 → BMe(NMe2)⁻ + NMe2", "eV": {"ωB97M-V": 4.78, "PBE0-D3(BJ)": 4.7, "r²SCAN-D4": 4.52, "B2GP-PLYP-D3(BJ)": 4.79, "CCSD(T)": 4.69}, "agreement": "They agree on its sign, and span 0.27 eV (6% of ωB97M-V's).", "of_which_eV": {"zero-point": -0.29, "spin–orbit": 0.0}}, {"dissociative attachment": "e⁻ + BMe(NMe2)2 → BMe(NMe2) + NMe2⁻", "eV": {"ωB97M-V": 4.24, "PBE0-D3(BJ)": 4.05, "r²SCAN-D4": 3.84, "B2GP-PLYP-D3(BJ)": 4.13, "CCSD(T)": 4.17}, "agreement": "They agree on its sign, and span 0.40 eV (9% of ωB97M-V's).", "of_which_eV": {"zero-point": -0.3, "spin–orbit": 0.0}}, {"ion pair": "e⁻ + BMe(NMe2)2 → BMe(NMe2)⁺ + NMe2⁻ + e⁻", "eV": {"ωB97M-V": 9.77, "PBE0-D3(BJ)": 9.79, "r²SCAN-D4": 9.64, "B2GP-PLYP-D3(BJ)": 9.74, "CCSD(T)": 9.87}, "agreement": "They agree on its sign, and span 0.23 eV (2% of ωB97M-V's).", "of_which_eV": {"zero-point": -0.29, "spin–orbit": 0.0}}]}], "notes": ["In ωB97M-V the lowest dissociative ionisation here is e⁻ + BMe(NMe2)2 → B(NMe2)2⁺ + CH3 + 2 e⁻, at 9.18 eV. It's the lowest in the other methods too.", "In ωB97M-V the lowest dissociative attachment here is e⁻ + BMe(NMe2)2 → BMe(NMe2) + NMe2⁻, at 4.24 eV. It's the lowest in the other methods too."]}, "structures": [{"species": "BMe(NMe2)2", "spin": "singlet", "in_ωB97X-D3(BJ)": {"parts": [{"part": "B", "count": 1, "Hirshfeld_charge_e": 0.18}, {"part": "Me", "count": 1, "distances_Å": {"B–C": 1.596}, "Hirshfeld_charge_e": -0.09}, {"part": "NMe2", "count": 2, "distances_Å": {"B–N": 1.432}, "Hirshfeld_charge_e": -0.05}], "angles_degrees": {"C–B–N": [119, 121], "N–B–N": [120]}, "zero_point_energy_eV": 5.689, "atoms_Å": "B 0.000 0.000 0.000; C -0.445 0.969 1.187; H -1.301 0.525 1.725; H 0.334 1.135 1.944; H -0.780 1.955 0.827; C -0.405 -0.536 -2.461; N -0.852 -0.127 -1.144; C -2.228 0.331 -1.154; H -0.832 -1.508 -2.777; H 0.688 -0.606 -2.498; H -0.714 0.215 -3.212; H -2.566 0.588 -0.143; H -2.900 -0.457 -1.541; H -2.358 1.221 -1.799; C 2.322 -0.410 0.952; N 1.213 -0.761 0.088; C 1.403 -2.058 -0.532; H 2.219 0.613 1.335; H 3.276 -0.457 0.394; H 2.411 -1.099 1.815; H 2.179 -2.047 -1.321; H 0.466 -2.424 -0.969; H 1.722 -2.794 0.229"}}, {"species": "BMe(NMe2)2⁺", "spin": "doublet", "⟨S²⟩_in_ωB97M-V": 0.75, "starts_relaxed": {"by the learned potential": 26, "by DFT": 3}, "in_ωB97X-D3(BJ)": {"parts": [{"part": "B", "count": 1, "Hirshfeld_charge_e": 0.21, "Hirshfeld_spin": 0.02}, {"part": "Me", "count": 1, "distances_Å": {"B–C": 1.575}, "Hirshfeld_charge_e": 0.02, "Hirshfeld_spin": 0.04}, {"part": "NMe2", "count": 1, "distances_Å": {"B–N": 1.376}, "Hirshfeld_charge_e": 0.18, "Hirshfeld_spin": 0.04}, {"part": "NMe2", "count": 1, "distances_Å": {"B–N": 1.531}, "Hirshfeld_charge_e": 0.59, "Hirshfeld_spin": 0.89}], "angles_degrees": {"C–B–N": [114, 128], "N–B–N": [117]}, "zero_point_energy_eV": 5.645, "atoms_Å": "B 0.000 0.000 0.000; C -0.484 0.490 1.417; H -1.405 -0.044 1.706; H 0.251 0.327 2.218; H -0.729 1.564 1.400; C -0.113 -0.312 -2.501; N -0.651 0.104 -1.207; C -1.978 0.715 -1.318; H -0.766 -1.070 -2.962; H 0.898 -0.729 -2.399; H -0.056 0.552 -3.182; H -2.358 0.998 -0.330; H -2.680 0.000 -1.775; H -1.931 1.612 -1.954; C 2.563 0.068 0.279; N 1.366 -0.691 0.002; C 1.471 -2.129 -0.059; H 2.316 1.119 0.475; H 3.232 -0.001 -0.597; H 3.096 -0.371 1.140; H 2.412 -2.427 -0.545; H 0.601 -2.552 -0.580; H 1.484 -2.517 0.978"}}], "run_times": ["ωB97X-D3(BJ) relaxations of a neutral species, with its vibrations, and its single points in four functionals and with spin–orbit coupling, and its ions at that structure, its Hartree–Fock orbitals and its dipole in small fields, in PySCF, 2 runs (19 to 23 atoms): 713 to 868 s each on 8 vCPUs (AMD EPYC, Intel Xeon).", "CCSD(T) in a quadruple-zeta basis, in PySCF, 3 runs (23 atoms): 664 to 8,858 s each on 32 vCPUs (AMD EPYC).", "search over the ions' shapes, conformers and spins, with the learned potential OrbMol-v2, 5 runs (4 to 23 atoms): 24 to 113 s each on 4 vCPUs (AMD EPYC).", "ωB97X-D3(BJ) relaxations of a cation, with its vibrations, and its single points in four functionals and with spin–orbit coupling, in PySCF, 2 runs (19 to 23 atoms): 393 to 1,042 s each on 8 vCPUs (AMD EPYC).", "ωB97X-D3(BJ) relaxations of an anion, in PySCF (23 atoms): 309 s on 8 vCPUs (AMD EPYC).", "CCSD(T) in a quadruple-zeta basis, in PySCF, 5 runs (19 atoms): 402 to 3,509 s each on 16 vCPUs (AMD EPYC, Intel Xeon).", "ωB97X-D3(BJ) relaxations of an anion, with its vibrations, and its single points in four functionals and with spin–orbit coupling, in PySCF (19 atoms): 522 s on 8 vCPUs (AMD EPYC).", "ωB97X-D3(BJ) relaxations of a neutral species, with its vibrations, and its single points in four functionals and with spin–orbit coupling, and its ions at that structure, its Hartree–Fock orbitals and its dipole in small fields, in PySCF, 3 runs (4 to 14 atoms): 35 to 718 s each on 4 vCPUs (AMD EPYC).", "CCSD(T) in a quadruple-zeta basis, in PySCF, 6 runs (4 to 9 atoms): 9 to 250 s each on 4 vCPUs (AMD EPYC, Intel Xeon).", "ωB97X-D3(BJ) relaxations of a cation, with its vibrations, and its single points in four functionals and with spin–orbit coupling, in PySCF, 3 runs (4 to 14 atoms): 17 to 343 s each on 4 vCPUs (AMD EPYC, Intel Xeon).", "ωB97X-D3(BJ) relaxations of an anion, with its vibrations, and its single points in four functionals and with spin–orbit coupling, in PySCF, 3 runs (4 to 14 atoms): 29 to 579 s each on 4 vCPUs (AMD EPYC).", "CCSD(T) in a quadruple-zeta basis, in PySCF, 5 runs (14 atoms): 108 to 872 s each on 8 vCPUs (AMD EPYC)."]}